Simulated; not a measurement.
{"formula": "ZrFe2", "space_group": "Fd-3m", "property": "surface energy and work function", "of": {"face": "(1 1 0)", "terminations": ["half a plane of Fe, with ZrFe at 1.26 Å beneath it as cut", "half a plane of Fe, with ZrFe at 1.26 Å beneath it as cut"]}, "method": {"name": "r²SCAN on a slab", "program": "dft", "known_error": "In our r²SCAN tests on four faces of Fe and Ni, work functions were 0.25 to 1.0 eV too low, and Fe's mean surface energy matched measurement; other magnets' are untested."}, "notes": ["The slab was started in the crystal's magnetic order, and no other was tried at the face.", "The surface stress is rough: in our test on one face of a metal, it went from 0.8 to 1.9 N/m with the mesh and the thickness.", "The moments are sizes, for each element's outermost atoms, however deep those lie. Each is within a sphere whose radius is about 0.4 of its atom's shortest bond, so a change in that bond at the face changes the value by that alone.", "The cut leaves half of one plane on each side, and a face that ends in a whole plane can have very different values.", "The cut breaks 39.3 Zr–Fe (2.94 Å), 16.8 Fe–Fe (2.51 Å) and 5.6 Zr–Zr (3.07 Å) bonds per nm², for the two new faces together.", "The slab's two sides end in the same planes, but their atoms may lie differently, so its energy and stress are their means, and any pair of numbers has one for each.", "The slab is bare and stoichiometric. A learned potential (PET-OMat) chose its cut and starting positions, from which r²SCAN relaxed it, with its middle held. A reconstruction may have been missed, and no other thickness was tried.", "The remaining notes are on the crystal's structure and ground state.", "r²SCAN can give a metal moments that are too large, or that the real one lacks, and can choose the wrong order."], "values": {"mean_surface_energy_J_per_m2": 2.49, "work_function_eV": [3.91, 3.97], "mean_tensile_surface_stress_averaged_over_directions_N_per_m": 1.5, "outer_atoms_move_out_from_slab_middle_A": [{"Fe": -0.15}, {"Fe": -0.13}], "moment_within_spheres_of_topmost_atoms_μB": [{"Fe": 2.91, "Zr": 0.78}, {"Fe": 2.96, "Zr": 0.71}], "their_moment_within_spheres_in_the_crystal_μB": [{"Fe": 2.51, "Zr": 0.72}, {"Fe": 2.51, "Zr": 0.72}]}, "structure": {"origin_choice": 2, "cell": {"a": 7.101}, "sites": [["Zr", "8a", 0.125, 0.125, 0.125], ["Fe", "16d", 0.5, 0.5, 0.5]], "relaxed_in": "r²SCAN", "starting_structure": "a measured one from the Crystallography Open Database", "slab": {"atoms": 60, "thickness_A": 12.6, "surface_cell": {"a": 5.02, "b": 14.2, "gamma": 90.0}}}, "ground_state": {"method": "r²SCAN", "program": "dft", "energy_above_hull_meV_per_atom": 0, "magnetic_order": "ferrimagnetic"}, "notes_on_the_results": {"notes": ["Another cut of this face gives 2.48 J/m², as the mean of its two sides.", "Another cut of this face gives 2.51 J/m²."]}, "run_times": {"this_property": ["The learned potential PET-OMat, first guess at the structure, which DFT may not use (6 atoms): 13 s on 4 vCPUs (AMD EPYC).", "The learned potential PET-OMat, screening and relaxations of candidate slabs, 4 runs (at most 96 atoms): from 27 s (1 face) to 89 s (7 faces) on 16 vCPUs, summing to 3.1 min.", "r²SCAN relaxation in a fixed cell, 7 runs (spin-polarised, cell with vacuum): from 29 s (18 atoms, 64 k-points, 4 steps) to 7.2 min (60 atoms, 24 k-points, 5 steps) on 16 vCPUs (AMD EPYC), summing to 19 min.", "r²SCAN single point, 7 runs (spin-polarised): from 42 s (18 atoms, 121 k-points, cell with vacuum) to 6.4 min (60 atoms, 44 k-points, cell with vacuum) on 16 vCPUs, summing to 20 min.", "r²SCAN single point, 5 runs (spin-polarised): from 63 s (6 atoms, 1,936 k-points) to 4.3 min (12 atoms, 1,216 k-points) on 4 vCPUs, summing to 13 min.", "r²SCAN single point (36 atoms, 64 k-points, spin-polarised, cell with vacuum): 8 s on one H100 GPU.", "Together these used 12 vCPU-hours and 8 s of an H100.", "These runs were for 7 cuts of its faces together."]}}